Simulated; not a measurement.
{"formula": "PON", "space_group": "Cc", "property": "elastic stiffness", "method": {"name": "r²SCAN, from the stresses under strains of about 1% with the atoms relaxed, at 0 K", "program": "dft", "known_error": "In our tests of r²SCAN on semiconductors and insulators without moments, the bulk modulus was typically 6% from the measured one (167 crystals), and the shear modulus 4%, mostly too high (57)."}, "notes": ["The constants are the independent ones, in Voigt's notation, with x along a and y in the plane of a and b.", "The first three moduli are a polycrystal's, as Hill's means of Reuss's and Voigt's bounds, and they give the sound speeds and the Debye temperature. The hydrostatic bulk modulus is a single crystal's, in the limit of zero pressure. The minimum conductivity is Cahill's estimate of what vibrations alone would carry in the same solid fully disordered, at high temperature, and isn't the crystal's.", "An elastically stable crystal can still have unstable vibrations.", "The remaining notes are on the crystal's structure and ground state.", "The gap in r²SCAN is typically 20 to 30% too narrow, by our tests."], "structure": {"cell": {"a": 6.555, "b": 6.573, "c": 4.619, "beta": 130.81}, "sites": [["P", "4a", 0, 0.1399, 0], ["O", "4a", 0.0717, 0.0609, 0.7476], ["N", "4a", 0.1921, 0.3201, 0.2515]], "relaxed_in": "r²SCAN", "starting_structure": "a calculated one from the Alexandria database"}, "values": {"bulk_modulus_GPa": 58.1, "shear_modulus_GPa": 57.8, "young_modulus_GPa": 130, "poisson_ratio": 0.13, "elastically_stable": true, "elastic_constants_GPa": {"C11": 104, "C12": 2.8, "C13": 45.5, "C22": 111, "C23": 47.2, "C33": 152, "C44": 68.6, "C55": 60.4, "C66": 87.6, "C15": 2.4, "C25": -2.0, "C35": 2.5, "C46": -9.6}, "density_g_per_cm3": 2.69, "hydrostatic_bulk_modulus_GPa": 54.3, "bulk_modulus_bounds_GPa": [54.3, 61.9], "shear_modulus_bounds_GPa": [54.2, 61.4], "universal_anisotropy_index": 0.8, "bulk_over_shear_modulus": 1.01, "young_moduli_along_x_y_z_GPa": [88.8, 94.6, 112], "linear_compressibilities_along_x_y_z_per_TPa": [8.8, 8.19, 1.41], "longitudinal_sound_speed_km_per_s": 7.09, "transverse_sound_speed_km_per_s": 4.64, "mean_sound_speed_km_per_s": 5.08, "debye_temperature_K": 651, "minimum_lattice_thermal_conductivity_W_per_m_K": 1.7}, "measured": ["Measured on PON (cristobalite-type, I-42d): bulk modulus 80 GPa (298 K, rough Birch-Murnaghan fit to all P-V data, including above the 12-20 GPa transition, synchrotron X-ray diffraction compression).", "Measured on PNO (alloy, I-42d): bulk modulus 71 GPa (X-ray diffraction in a diamond anvil cell to 48 GPa).", "Measured on PON (cristobalite-type, I-42d): bulk modulus 59.8 GPa (single crystal, 298 K, fourth-order Birch-Murnaghan fit to 55 GPa, single-crystal X-ray diffraction)."], "ground_state": {"method": "r²SCAN", "program": "dft", "energy_above_hull_meV_per_atom": 0, "magnetic_order": "none"}, "run_times": {"this_property": ["r²SCAN relaxation in a fixed cell for the elastic constants, 5 runs (6 atoms, 252 k-points): from 17 s (2 steps) to 28 s (5 steps) on 4 vCPUs (Intel Xeon), summing to 2.1 min.", "r²SCAN relaxation in a fixed cell for the elastic constants, 4 runs (6 atoms, 252 k-points, 6 steps): 9 to 16 s each on 16 vCPUs (Intel Xeon), summing to 53 s.", "Together these used 23 vCPU-minutes."]}}